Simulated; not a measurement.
{"subject": "A step of wet etching: the Al–As bond of Al(OH)₂(H₂O)–AsH₂, attacked in water by HBr, with 3 further water molecules", "context": "The cluster is a free molecule that stands for one site of AlAs, with no lattice to hold it. A metal starts with at most four neighbours here, fewer than it has in many solids, and so may react far more easily than its film. Its levels include its uptake of water, which is taken to be fast, so they aren't like for like with a nonmetal's. It can take up only the case's own few waters, which it shares with any second metal, so it may still have too few. The etchant is met in hydrobromic acid. Clusters and etchants are crossed systematically, so this needn't be a workable etch, and one step's rate isn't a film's etch rate.", "cluster_smiles": "[OH][Al:1]([OH])(<-[OH2])[AsH2:2]", "etchant_smiles": "[BrH:3]", "numbered_atoms": "1 is the centre, 2 leaves it, and 3 or an atom like it attacks. Protons on N, O, S and halogens are free to move, so the names are of the starting forms.", "total_charge": 0, "method": {"search": "A learned potential (OrbMol-v2), with a correction for the solvent that we fitted to DFT, searched at random for the complexes, intermediates and saddles, with protons passing directly or by way of the other molecules. It kept only paths on which the named etchant breaks the named bond, though a water may bind the centre too, and which leave the cluster's other bonds whole. So an attack by another of the molecules, on another bond or on a capping group may be faster. Most of that search ran on a quicker network that we taught to copy the potential, which then refined the lowest. A second search tried more of the waters on each metal, and other ways of sharing them and their protons, at the minima and saddles of the likelier paths, and a third did so again at those that then seemed to decide the barrier. DFT converged those that seemed clearly lower, and ωB97M-V chose among them. B3LYP-D4 binds each of a metal's ligands about 10 kJ/mol more weakly than ωB97M-V. That, and its liking for H₃O⁺, were then allowed for in choosing those forms, the paths and the side wells. All structures are closed shells, so no path by way of radicals, or of the solid's own electrons and holes, was searched.", "structures_and_vibrations": "B3LYP-D4 in PySCF, in a C-PCM continuum of water with SMD's radii (but at least 2 Å for metals), then converged the lowest candidates, followed each saddle downhill to both its ends by relaxations in short steps, and gave the vibrations, by differences of its forces. Its basis is def2-SVP on H to F, and def2-TZVP on heavier atoms without the main groups' f functions, with diffuse functions on N, chalcogens and halogens. Every structure, vibration and energy here is from DFT or beyond. ", "energies": "Final energies are single points by PySCF, in the def2-TZVPD basis with density fitting, in SMD's continuum of water at 25 °C, with SMD18's radii for Br and I and at least 2 Å for each metal. Elements past Kr have def2's scalar-relativistic core potentials, and there is no other relativity, no spin–orbit coupling and no counterpoise correction. The second continuum is C-PCM, with 1.2 times the van der Waals radii (1.32 Å for H, and at least 2.4 Å for metals) and no surface tensions. The values in a vacuum are on the same structures. There most ions with two or more negative charges don't bind their last electrons, which only the basis holds in. CCSD(T) is a composite estimate of its basis limit in a vacuum, with ωB97M-V's solvation energy added: Hartree–Fock in quadruple zeta, MP2's correlation extrapolated from triple and quadruple zeta (both by PySCF), and Psi4's DLPNO-CCSD(T) less its local MP2 in triple zeta, with its normal cut-offs, but for a tight one on pairs and looser ones on triples. The bases are jun-cc-pV(n+d)Z for H, B to F and Al to Cl, cc-pwCVnZ for the d block, and aug-cc-pwCVnZ less its highest diffuse shell for the heavier p block, with core potentials from Cu on. The d block's outer cores and the heavier p block's d shells are correlated, and other cores are frozen. On 14 small reactions of ours, the local approximation was 0.014 eV (0.6% of their mean size) from canonical CCSD(T) on average, and at most 0.04 eV (3%), and bound every complex a little too weakly.", "charges_and_bond_orders": "Charges, Wiberg's bond orders (both in intrinsic atomic orbitals) and frontier levels are ωB97M-V's in SMD. Atoms are numbered by their lines in that point's own structure, and angles are in degrees.", "free_energies": "A free energy adds to each method's energy the zero-point and thermal terms of a rigid rotor and harmonic oscillator, with Grimme's free-rotor entropy for soft modes, at 1 mol/L. Each state is the lowest arrangement that was found for it, with no symmetry number or entropy of conformers, so values are for one bond. Changes of conformer and of hydrogen bonds, the moves of protons away from an intermediate's centre or within the reactants' and products' complexes, and a metal's uptake of water are all taken to be fast.", "barriers_and_rates": "The barrier is the largest rise in free energy along the path, from the separate reactants, their complex, or any intermediate that is reached before that rise's top. B3LYP-D4, with estimated thermal terms, judges which minima off the path are so reached. But where such a minimum seemed deep enough to raise the barrier, and its way in lay within about 30 kJ/mol of that top, ωB97M-V at 25 °C settles it for all methods. Every method's barrier is along the path that is lowest by ωB97M-V, which needn't be its own lowest. Rates are Eyring's, with no tunnelling or recrossing. The continuum is that of pure water at 25 °C at every temperature, which is a rough stand-in for a hot or concentrated bath, and its own entropy is counted in the energy. Bringing molecules together costs a gas's entropy here, so a barrier from the separate reactants probably grows too fast with temperature, by roughly 15 kJ/mol in 100 K, and these rates give no reliable activation energy."}, "known_errors": "These calculations missed their check against measurements, in every method. On 31 measured rates of molecules in water, ωB97M-V's barriers are 13 kJ/mol (17%) off on average, which is over a hundredfold in rate. It orders 49 of 53 clearly different pairs of molecules' rates rightly, but its differences are about as far off as the measured ones are large. Against 19 etch rates of Si, Ge and their compounds, each taken as one site's barrier, it's 27 kJ/mol (30%) off, and orders only 16 of 21 clear pairs rightly, so it doesn't predict selectivities. Its 22 activation energies are 30 kJ/mol (51%) too low on average. No molecule tested an oxidation, fluoride's attack on Si, or any bond of Si or Ge but Si–O, and nothing tested HfO₂, ZrO₂, a low-k film or any III–V compound but AlN. For metals, ωB97M-V's barriers are 15 kJ/mol (29%) too low on average for eight exchanges on dissolved Al and Ga. Against nine etch rates of metals' oxides they are 44 (54%) too low, and order only 8 of 14 clear pairs rightly. In our own tests, three new searches in place of the one, with an earlier and less thorough way of following them up, moved 102 barriers by 4 kJ/mol (6%) on average, 13 of them by over 10, and by at most 26. Converging and vibrating the structures again in a triple-zeta basis on every atom moved 21 smaller cases' barriers by 1.2 kJ/mol (1.4%) on average, and by at most 4. The forces leave out the grid's response. Adding it, on a finer grid, moved 34 structures' free energies by 0.3 kJ/mol on average (0.4% of a typical barrier), and by at most 3.", "separate_reactants": {"about": "The zero of every level is the cluster alone at 1 mol/L, and the etchant together with its waters at 1 mol/L, each in the continuum. That leaves out the coming together of Br⁻ and H₃O⁺ from a dilute bath, whose free energy is +25 kJ/mol by ωB97M-V at 1 mol/L, from three waters round each. Its metal has taken up no more water there, so the other levels include any that it then binds.", "cluster": {"centre": "Al2", "centre's_charge": 1.34, "centre's_neighbours": [{"atoms": "Al2–As5", "group": "AsH₂, which leaves", "length_ang": 2.455, "bond_order": 0.82, "charge": -0.32}, {"atoms": "Al2–O1", "group": "OH", "length_ang": 1.747, "bond_order": 0.64, "charge": -1.0, "hydrogen_bonds_accepted": 0, "angle_from_the_leaving_atom": 115}, {"atoms": "Al2–O3", "group": "OH", "length_ang": 1.746, "bond_order": 0.65, "charge": -0.99, "hydrogen_bonds_accepted": 0, "angle_from_the_leaving_atom": 116}, {"atoms": "Al2–O4", "group": "OH₂", "length_ang": 1.915, "bond_order": 0.35, "charge": -0.7, "hydrogen_bonds_accepted": 0, "angle_from_the_leaving_atom": 111}], "highest_filled_eV": -8.456, "lowest_empty_eV": 0.601}, "etchant_with_its_waters": {"molecules": "Br⁻ + H₃O⁺ + 2 H₂O", "highest_filled_eV": -9.061}}, "mechanism": "direct: no adduct of the new group was found to lie on the path", "lowest_path_found": [{"point": "the reactants' complex", "molecules": "AlAsH₉O₄⁺ + Br⁻ + 2 H₂O", "free_energy_at_25_C_kJ_per_mol": {"ωB97M-V": -26.1, "PBE0-D3(BJ)": -22.8, "r²SCAN-D4": -25.4, "LC-ωPBE-D3(BJ)": -24.4, "ωB97M-V in C-PCM": -37.0}, "energy_without_thermal_terms_by_ωB97M-V_kJ_per_mol": -94.5, "centre": "Al2", "centre's_charge": 1.29, "centre's_neighbours": [{"atoms": "Al2–As5", "group": "AsH₂, which leaves", "length_ang": 2.47, "bond_order": 0.83, "charge": -0.3}, {"atoms": "Al2–O1", "group": "OH", "length_ang": 1.772, "bond_order": 0.6, "charge": -0.94, "hydrogen_bonds_accepted": 1, "angle_from_the_leaving_atom": 127}, {"atoms": "Al2–O3", "group": "OH₂", "length_ang": 1.986, "bond_order": 0.34, "charge": -0.7, "hydrogen_bonds_accepted": 0, "angle_from_the_leaving_atom": 91}, {"atoms": "Al2–O4", "group": "OH₂", "length_ang": 1.88, "bond_order": 0.4, "charge": -0.73, "hydrogen_bonds_accepted": 0, "angle_from_the_leaving_atom": 121}, {"atoms": "Al2–O7", "group": "OH₂", "length_ang": 1.983, "bond_order": 0.34, "charge": -0.72, "hydrogen_bonds_accepted": 0, "angle_from_the_leaving_atom": 93}]}, {"point": "saddle 1", "what": "Between the two ends of its descents, H21 moves from O9 to As5.", "unstable_mode_per_cm": "1120i", "that_mode_mostly_changes": ["O9–H21", "As5–H21"], "free_energy_at_25_C_kJ_per_mol": {"ωB97M-V": 26.3, "PBE0-D3(BJ)": 11.3, "r²SCAN-D4": 10.2, "LC-ωPBE-D3(BJ)": 15.7, "ωB97M-V in C-PCM": 25.0}, "energy_without_thermal_terms_by_ωB97M-V_kJ_per_mol": -27.2, "centre": "Al2", "centre's_charge": 1.4, "centre's_neighbours": [{"atoms": "Al2–As5", "group": "AsH₃, which leaves", "length_ang": 2.458, "bond_order": 0.72, "charge": -0.02}, {"atoms": "Al2–O1", "group": "OH₂", "length_ang": 1.851, "bond_order": 0.41, "charge": -0.75, "hydrogen_bonds_accepted": 0, "angle_from_the_leaving_atom": 104}, {"atoms": "Al2–O3", "group": "OH", "length_ang": 1.75, "bond_order": 0.61, "charge": -0.94, "hydrogen_bonds_accepted": 1, "angle_from_the_leaving_atom": 104}, {"atoms": "Al2–O4", "group": "OH", "length_ang": 1.733, "bond_order": 0.68, "charge": -0.98, "hydrogen_bonds_accepted": 0, "angle_from_the_leaving_atom": 119}], "other_changing_bonds": [{"atoms": "As5–H21", "length_ang": 1.747, "bond_order": 0.57}, {"atoms": "O9–H21", "length_ang": 1.283, "bond_order": 0.36}]}, {"point": "intermediate 1", "what": "an intermediate with the bond whole, and no new group other than water on the metal", "molecules": "AlAsH₉O₄⁺ + Br⁻ + 2 H₂O", "free_energy_at_25_C_kJ_per_mol": {"ωB97M-V": -73.6, "PBE0-D3(BJ)": -61.5, "r²SCAN-D4": -68.0, "LC-ωPBE-D3(BJ)": -71.6, "ωB97M-V in C-PCM": -68.2}, "energy_without_thermal_terms_by_ωB97M-V_kJ_per_mol": -124.3, "centre": "Al2", "centre's_charge": 1.44, "centre's_neighbours": [{"atoms": "Al2–As5", "group": "AsH₃, which leaves", "length_ang": 2.934, "bond_order": 0.33, "charge": 0.24}, {"atoms": "Al2–O1", "group": "OH", "length_ang": 1.737, "bond_order": 0.66, "charge": -0.98, "hydrogen_bonds_accepted": 0, "angle_from_the_leaving_atom": 87}, {"atoms": "Al2–O3", "group": "OH", "length_ang": 1.745, "bond_order": 0.64, "charge": -1.0, "hydrogen_bonds_accepted": 0, "angle_from_the_leaving_atom": 83}, {"atoms": "Al2–O4", "group": "OH₂", "length_ang": 1.831, "bond_order": 0.43, "charge": -0.76, "hydrogen_bonds_accepted": 0, "angle_from_the_leaving_atom": 86}, {"atoms": "Al2–O8", "group": "OH₂", "length_ang": 1.925, "bond_order": 0.36, "charge": -0.71, "hydrogen_bonds_accepted": 0, "angle_from_the_leaving_atom": 177}]}, {"point": "saddle 2", "what": "Between the two ends of its descents, Al2–Br6 forms and Al2–As5 breaks.", "unstable_mode_per_cm": "61i", "that_mode_mostly_changes": ["Al2–Br6"], "free_energy_at_25_C_kJ_per_mol": {"ωB97M-V": -31.2, "PBE0-D3(BJ)": -27.1, "r²SCAN-D4": -27.9, "LC-ωPBE-D3(BJ)": -38.3, "ωB97M-V in C-PCM": -26.6}, "energy_without_thermal_terms_by_ωB97M-V_kJ_per_mol": -87.7, "centre": "Al2", "centre's_charge": 1.32, "centre's_neighbours": [{"atoms": "Al2–As5", "group": "AsH₃, which leaves", "length_ang": 2.549, "bond_order": 0.57, "charge": 0.33}, {"atoms": "Al2–O1", "group": "OH", "length_ang": 1.732, "bond_order": 0.67, "charge": -0.98, "hydrogen_bonds_accepted": 0, "angle_from_the_leaving_atom": 99}, {"atoms": "Al2–O3", "group": "OH", "length_ang": 1.748, "bond_order": 0.61, "charge": -0.94, "hydrogen_bonds_accepted": 1, "angle_from_the_leaving_atom": 97}, {"atoms": "Al2–O4", "group": "OH₂", "length_ang": 1.82, "bond_order": 0.45, "charge": -0.77, "hydrogen_bonds_accepted": 0, "angle_from_the_leaving_atom": 96}, {"atoms": "Al2–Br6", "group": "Br", "length_ang": 3.168, "bond_order": 0.26, "charge": -0.72, "hydrogen_bonds_accepted": 1, "angle_from_the_leaving_atom": 176}]}, {"point": "the products' complex", "molecules": "AlH₄O₃Br + AsH₃ + 3 H₂O", "free_energy_at_25_C_kJ_per_mol": {"ωB97M-V": -83.4, "PBE0-D3(BJ)": -76.9, "r²SCAN-D4": -79.5, "LC-ωPBE-D3(BJ)": -84.0, "ωB97M-V in C-PCM": -84.1}, "energy_without_thermal_terms_by_ωB97M-V_kJ_per_mol": -127.0, "centre": "Al2", "centre's_charge": 1.37, "centre's_neighbours": [{"atoms": "Al2–As5", "group": "AsH₃, which leaves", "length_ang": 4.404, "bond_order": 0, "charge": 0.12}, {"atoms": "Al2–O1", "group": "OH", "length_ang": 1.733, "bond_order": 0.65, "charge": -0.98, "hydrogen_bonds_accepted": 0}, {"atoms": "Al2–O3", "group": "OH", "length_ang": 1.746, "bond_order": 0.6, "charge": -0.94, "hydrogen_bonds_accepted": 1}, {"atoms": "Al2–O4", "group": "OH₂", "length_ang": 1.818, "bond_order": 0.43, "charge": -0.77, "hydrogen_bonds_accepted": 0}, {"atoms": "Al2–Br6", "group": "Br", "length_ang": 2.355, "bond_order": 0.8, "charge": -0.46, "hydrogen_bonds_accepted": 0}]}], "barrier": {"at_25_C_kJ_per_mol": {"ωB97M-V": 52.3, "PBE0-D3(BJ)": 34.4, "r²SCAN-D4": 40.1, "LC-ωPBE-D3(BJ)": 40.1, "ωB97M-V in C-PCM": 62.0}, "range_over_the_methods_kJ_per_mol": 27.6, "that_range_as_percent_of_ωB97M-V's_barrier": 53, "by_ωB97M-V_it_runs": "from the reactants' complex to saddle 1", "its_parts_by_ωB97M-V_kJ_per_mol": {"energy_in_a_vacuum": 88.6, "the_continuum": -21.3, "zero_point_energy": -16.5, "thermal_enthalpy": -2.0, "minus_T_times_entropy": 3.5}, "the_same_rise_by_the_structures'_B3LYP-D4_kJ_per_mol": 26.2}, "rates": [{"celsius": 25, "barrier_by_ωB97M-V_kJ_per_mol": 52.3, "log10_of_the_rate_per_second_with_1_mol_per_L_of_etchant_with_its_parts_together": {"ωB97M-V": 3.6, "PBE0-D3(BJ)": 6.8, "r²SCAN-D4": 5.8, "LC-ωPBE-D3(BJ)": 5.8, "ωB97M-V in C-PCM": 1.9}}, {"celsius": 80, "barrier_by_ωB97M-V_kJ_per_mol": 52.9, "log10_of_the_rate_per_second_with_1_mol_per_L_of_etchant_with_its_parts_together": {"ωB97M-V": 5.0, "PBE0-D3(BJ)": 7.6, "r²SCAN-D4": 6.7, "LC-ωPBE-D3(BJ)": 6.9, "ωB97M-V in C-PCM": 3.6}}], "another_path": {"mechanism": "binding first: the metal takes a new group, beside its waters or in place of one, and the bond breaks afterwards", "points": ["the reactants' complex", "saddle 1", "intermediate 1", {"point": "saddle 3", "what": "Between the two ends of its descents, Al2–Br6 forms and H19 moves from O8 to O3.", "unstable_mode_per_cm": "478i", "that_mode_mostly_changes": ["O8–H19", "O3–H19"], "free_energy_at_25_C_kJ_per_mol": {"ωB97M-V": -22.8, "PBE0-D3(BJ)": -22.9, "r²SCAN-D4": -23.7, "LC-ωPBE-D3(BJ)": -33.4, "ωB97M-V in C-PCM": -17.9}, "energy_without_thermal_terms_by_ωB97M-V_kJ_per_mol": -68.3, "centre": "Al2", "centre's_charge": 1.37, "centre's_neighbours": [{"atoms": "Al2–As5", "group": "AsH₃, which leaves", "length_ang": 2.524, "bond_order": 0.57, "charge": 0.31}, {"atoms": "Al2–O1", "group": "OH", "length_ang": 1.734, "bond_order": 0.66, "charge": -0.98, "hydrogen_bonds_accepted": 0, "angle_from_the_leaving_atom": 110}, {"atoms": "Al2–O3", "group": "OH₂", "length_ang": 1.802, "bond_order": 0.48, "charge": -0.81, "hydrogen_bonds_accepted": 0, "angle_from_the_leaving_atom": 102}, {"atoms": "Al2–O4", "group": "OH", "length_ang": 1.746, "bond_order": 0.6, "charge": -0.94, "hydrogen_bonds_accepted": 1, "angle_from_the_leaving_atom": 109}, {"atoms": "Al2–Br6", "group": "Br", "length_ang": 3.343, "bond_order": 0.18, "charge": -0.81, "hydrogen_bonds_accepted": 1, "angle_from_the_leaving_atom": 77}], "other_changing_bonds": [{"atoms": "O3–H19", "length_ang": 1.181, "bond_order": 0.44}, {"atoms": "O8–H19", "length_ang": 1.235, "bond_order": 0.39}], "other_imaginary_modes_counted_as_real_per_cm": ["28i"]}, {"point": "intermediate 2", "what": "an intermediate with the bond whole, and a new group other than water on the metal", "molecules": "AlAsH₉O₄Br + 2 H₂O", "free_energy_at_25_C_kJ_per_mol": {"ωB97M-V": -56.8, "PBE0-D3(BJ)": -39.6, "r²SCAN-D4": -48.4, "LC-ωPBE-D3(BJ)": -56.0, "ωB97M-V in C-PCM": -69.2}, "energy_without_thermal_terms_by_ωB97M-V_kJ_per_mol": -113.6, "centre": "Al2", "centre's_charge": 1.26, "centre's_neighbours": [{"atoms": "Al2–As5", "group": "AsH₃, which leaves", "length_ang": 2.996, "bond_order": 0.28, "charge": 0.22}, {"atoms": "Al2–O1", "group": "OH", "length_ang": 1.79, "bond_order": 0.55, "charge": -0.95, "hydrogen_bonds_accepted": 1, "angle_from_the_leaving_atom": 86}, {"atoms": "Al2–O3", "group": "OH", "length_ang": 1.789, "bond_order": 0.55, "charge": -0.95, "hydrogen_bonds_accepted": 1, "angle_from_the_leaving_atom": 86}, {"atoms": "Al2–O4", "group": "OH₂", "length_ang": 1.939, "bond_order": 0.35, "charge": -0.73, "hydrogen_bonds_accepted": 0, "angle_from_the_leaving_atom": 84}, {"atoms": "Al2–Br6", "group": "Br", "length_ang": 2.579, "bond_order": 0.59, "charge": -0.58, "hydrogen_bonds_accepted": 0, "angle_from_the_leaving_atom": 86}, {"atoms": "Al2–O9", "group": "OH₂", "length_ang": 1.947, "bond_order": 0.33, "charge": -0.69, "hydrogen_bonds_accepted": 0, "angle_from_the_leaving_atom": 178}], "imaginary_modes_counted_as_real_per_cm": ["48i"]}, {"point": "saddle 4", "what": "Between the two ends of its descents, Al2–As5 breaks.", "unstable_mode_per_cm": "63i", "that_mode_mostly_changes": ["Al2–As5"], "free_energy_at_25_C_kJ_per_mol": {"ωB97M-V": -31.4, "PBE0-D3(BJ)": -26.4, "r²SCAN-D4": -29.0, "LC-ωPBE-D3(BJ)": -36.7, "ωB97M-V in C-PCM": -38.0}, "energy_without_thermal_terms_by_ωB97M-V_kJ_per_mol": -88.5, "centre": "Al2", "centre's_charge": 1.25, "centre's_neighbours": [{"atoms": "Al2–As5", "group": "AsH₃, which leaves", "length_ang": 2.797, "bond_order": 0.4, "charge": 0.26}, {"atoms": "Al2–O1", "group": "OH", "length_ang": 1.762, "bond_order": 0.57, "charge": -0.94, "hydrogen_bonds_accepted": 1, "angle_from_the_leaving_atom": 95}, {"atoms": "Al2–O3", "group": "OH", "length_ang": 1.778, "bond_order": 0.58, "charge": -0.94, "hydrogen_bonds_accepted": 1, "angle_from_the_leaving_atom": 150}, {"atoms": "Al2–O4", "group": "OH₂", "length_ang": 1.875, "bond_order": 0.41, "charge": -0.74, "hydrogen_bonds_accepted": 0, "angle_from_the_leaving_atom": 80}, {"atoms": "Al2–Br6", "group": "Br", "length_ang": 2.465, "bond_order": 0.69, "charge": -0.5, "hydrogen_bonds_accepted": 0, "angle_from_the_leaving_atom": 81}]}, "the products' complex"], "barrier_at_25_C_kJ_per_mol": {"ωB97M-V": 52.3, "PBE0-D3(BJ)": 38.6, "r²SCAN-D4": 44.2, "LC-ωPBE-D3(BJ)": 40.1, "ωB97M-V in C-PCM": 62.0}}, "other_minima": [{"point": "intermediate 3", "what": "an intermediate with the bond whole, and a new group other than water on the metal", "molecules": "AlAsH₇O₃Br + 3 H₂O", "free_energy_at_25_C_kJ_per_mol": {"ωB97M-V": -14.7, "PBE0-D3(BJ)": -15.0, "r²SCAN-D4": -12.5, "LC-ωPBE-D3(BJ)": -15.7, "ωB97M-V in C-PCM": -30.1}, "energy_without_thermal_terms_by_ωB97M-V_kJ_per_mol": -81.6, "centre": "Al2", "centre's_charge": 1.15, "centre's_neighbours": [{"atoms": "Al2–As5", "group": "AsH₂, which leaves", "length_ang": 2.465, "bond_order": 0.83, "charge": -0.29}, {"atoms": "Al2–O1", "group": "OH", "length_ang": 1.772, "bond_order": 0.59, "charge": -0.93, "hydrogen_bonds_accepted": 1, "angle_from_the_leaving_atom": 124}, {"atoms": "Al2–O3", "group": "OH₂", "length_ang": 1.872, "bond_order": 0.41, "charge": -0.73, "hydrogen_bonds_accepted": 0, "angle_from_the_leaving_atom": 120}, {"atoms": "Al2–O4", "group": "OH₂", "length_ang": 1.945, "bond_order": 0.35, "charge": -0.72, "hydrogen_bonds_accepted": 0, "angle_from_the_leaving_atom": 94}, {"atoms": "Al2–Br6", "group": "Br", "length_ang": 2.67, "bond_order": 0.51, "charge": -0.62, "hydrogen_bonds_accepted": 0, "angle_from_the_leaving_atom": 91}]}], "ways_into_side_wells": [{"from": "the reactants' complex", "to": "intermediate 3", "point": "saddle 5", "what": "Between the two ends of its descents, Al2–Br6 forms.", "unstable_mode_per_cm": "58i", "that_mode_mostly_changes": ["Al2–Br6"], "free_energy_at_25_C_kJ_per_mol": {"ωB97M-V": -8.7, "PBE0-D3(BJ)": -9.7, "r²SCAN-D4": -7.2, "LC-ωPBE-D3(BJ)": -7.8, "ωB97M-V in C-PCM": -22.0}, "energy_without_thermal_terms_by_ωB97M-V_kJ_per_mol": -76.5, "centre": "Al2", "centre's_charge": 1.2, "centre's_neighbours": [{"atoms": "Al2–As5", "group": "AsH₂, which leaves", "length_ang": 2.443, "bond_order": 0.88, "charge": -0.26}, {"atoms": "Al2–O1", "group": "OH₂", "length_ang": 1.867, "bond_order": 0.41, "charge": -0.74, "hydrogen_bonds_accepted": 0, "angle_from_the_leaving_atom": 115}, {"atoms": "Al2–O3", "group": "OH", "length_ang": 1.762, "bond_order": 0.6, "charge": -0.93, "hydrogen_bonds_accepted": 1, "angle_from_the_leaving_atom": 128}, {"atoms": "Al2–O4", "group": "OH₂", "length_ang": 1.882, "bond_order": 0.4, "charge": -0.73, "hydrogen_bonds_accepted": 0, "angle_from_the_leaving_atom": 101}, {"atoms": "Al2–Br6", "group": "Br", "length_ang": 3.016, "bond_order": 0.31, "charge": -0.73, "hydrogen_bonds_accepted": 0, "angle_from_the_leaving_atom": 85}]}], "net_reaction": {"about": "That bond's reaction with the neutral reagent, between separate molecules in the continuum with no explicit water, each at 1 mol/L but for water, which is pure. Against eight measured equilibria, ωB97M-V's net reactions are 28 kJ/mol (109%) too favourable for the four in which HF replaces a borate's OH, and 6 (47%) off on average for the rest.", "smiles": "Br + [OH][Al]([OH])(<-[OH2])[AsH2] >> [AsH3] + [OH][Al]([OH])(<-[OH2])[Br]", "free_energy_at_25_C_kJ_per_mol": {"ωB97M-V": -122.7, "PBE0-D3(BJ)": -115.1, "r²SCAN-D4": -121.2, "LC-ωPBE-D3(BJ)": -117.5, "CCSD(T)": -121.2, "ωB97M-V in C-PCM": -118.0}, "energy_without_thermal_terms_by_ωB97M-V_kJ_per_mol": -122.7}, "other_saddles_or_held_points": {"about": "These are the structures' own B3LYP-D4 energies, with no thermal terms, above the reactants' complex. None is on the paths above.", "list": [{"between": ["intermediate 3", "intermediate 2"], "is_a_saddle": true, "energy_kJ_per_mol": 58.8, "changing_bonds_ang": ["As–H 1.81", "O–H 1.21", "O–H 1.58"]}]}, "starts_in_the_search": 9413, "series": ["Al(OH)₂(H₂O) bound to an element of group V, in which what changes is the group that leaves", "M(OH)₂(H₂O)–AsH₂, in which what changes is the element M", "Al(OH)₂(H₂O)–AsH₂ with each etchant"], "structures_ang": {"the separate cluster": ["O 0.458 1.807 -0.944", "Al -0.248 0.541 0.032", "O -1.891 0.882 0.514", "O -0.658 -0.780 -1.293", "As 1.225 -0.371 1.772", "H 1.418 1.811 -1.053", "H -2.032 1.313 1.367", "H 0.033 -1.028 -1.933", "H -1.110 -1.601 -1.029", "H 2.277 -0.845 0.769", "H 0.527 -1.729 1.798"], "the reactants' complex": ["O -1.093 1.115 -0.054", "Al -0.503 -0.537 -0.301", "O 0.356 -0.012 -2.013", "O 1.223 -0.804 0.394", "As -1.705 -2.381 -1.421", "Br 1.213 3.064 -1.863", "O -1.177 -1.050 1.492", "O -1.906 1.299 2.464", "O 3.072 0.887 -0.219", "H -0.646 1.837 -0.528", "H 0.713 0.915 -2.096", "H 1.975 -0.148 0.167", "H 1.290 -1.028 1.336", "H -0.485 -2.912 -2.169", "H -1.559 -3.394 -0.288", "H -1.791 -1.800 1.548", "H 0.997 -0.612 -2.427", "H -1.550 -0.296 2.035", "H -2.857 1.474 2.529", "H -1.665 1.469 1.511", "H 3.486 1.276 0.569", "H 2.610 1.637 -0.665"], "saddle 1": ["O 0.249 -2.061 -0.023", "Al -0.951 -1.259 1.136", "O 0.040 -0.316 2.228", "O -1.889 -2.493 1.912", "As -2.080 0.430 -0.246", "Br 1.139 0.974 -3.726", "O 2.057 -0.583 -0.967", "O 1.557 1.418 0.844", "O -0.005 2.452 -1.073", "H -0.063 -2.706 -0.679", "H 0.531 -0.770 2.928", "H 2.035 0.174 -0.331", "H -2.557 -2.972 1.402", "H -2.785 -0.260 -1.385", "H -3.280 0.963 0.494", "H 0.999 -1.472 -0.462", "H 1.796 -0.186 -1.833", "H 0.637 2.179 -0.356", "H 2.185 1.902 1.401", "H 1.018 0.835 1.450", "H -0.994 1.682 -0.795", "H 0.362 2.070 -1.918"], "intermediate 1": ["O 0.211 2.538 -0.681", "Al 0.151 1.082 0.265", "O -0.611 0.875 1.821", "O 0.534 -0.489 -0.593", "As -2.589 0.717 -0.720", "Br 2.217 -0.336 3.578", "O 1.936 -2.173 0.811", "O 1.979 1.251 0.844", "O -0.953 -1.944 -2.186", "H -0.569 2.807 -1.181", "H -0.018 0.618 2.547", "H -0.095 -0.992 -1.197", "H 1.107 -1.163 -0.095", "H -3.693 1.602 -0.174", "H -2.988 0.843 -2.177", "H -3.301 -0.599 -0.472", "H 2.076 -1.720 1.675", "H 2.828 -2.325 0.460", "H 2.207 0.832 1.723", "H 2.371 2.141 0.836", "H -1.901 -1.918 -1.975", "H -0.898 -1.648 -3.109"], "saddle 2": ["O 0.042 -2.635 -0.998", "Al 0.364 -1.067 -0.334", "O 1.920 -0.282 -0.205", "O -1.051 0.074 -0.427", "As 0.089 -1.602 2.143", "Br 0.922 -0.451 -3.391", "O 1.783 1.829 1.500", "O -2.068 0.654 -2.746", "O -0.873 2.115 1.118", "H 0.158 -2.691 -1.959", "H 0.136 -0.446 3.101", "H 0.100 2.089 1.330", "H -1.516 0.300 -1.298", "H 1.097 -2.523 2.770", "H -1.192 -2.262 2.567", "H 2.313 2.558 1.146", "H 2.284 -0.005 -1.061", "H 1.909 1.077 0.862", "H -2.784 0.062 -3.028", "H -1.268 0.343 -3.232", "H -1.327 1.964 1.961", "H -1.039 0.901 0.180"], "the products' complex": ["O 1.815 0.339 -1.435", "Al 0.969 0.684 0.038", "O 1.096 2.348 0.551", "O -0.817 0.483 -0.240", "As 1.328 -3.466 -1.391", "Br 1.570 -0.799 1.766", "O -0.666 3.092 2.464", "O -2.417 1.210 1.645", "O -1.604 -1.627 -1.532", "H 1.949 -0.584 -1.690", "H 1.976 2.699 0.746", "H -1.495 0.742 0.479", "H -3.237 1.610 1.317", "H 2.675 -2.783 -1.583", "H 1.758 -4.190 -0.124", "H 0.010 2.881 1.765", "H -1.877 1.964 2.008", "H -0.934 4.007 2.293", "H 1.672 -4.634 -2.307", "H -1.153 -0.326 -0.751", "H -0.816 -2.213 -1.556", "H -1.800 -1.434 -2.462"], "saddle 3": ["O 2.495 -1.802 1.298", "Al 1.371 -0.815 0.421", "O -0.062 -1.855 0.087", "O 1.692 -0.106 -1.141", "As 0.402 0.945 1.950", "Br 3.941 1.273 0.881", "O -0.189 0.178 -3.023", "O -1.836 -0.972 -1.294", "O -2.990 1.019 0.092", "H 3.307 -1.323 1.530", "H -0.401 -2.439 0.782", "H -2.378 1.301 0.791", "H 2.431 0.525 -1.104", "H 1.155 1.275 3.204", "H 0.197 2.309 1.359", "H -0.968 0.668 2.509", "H -0.360 1.120 -3.174", "H 0.561 0.146 -2.366", "H -0.957 -1.443 -0.567", "H -2.293 -0.249 -0.780", "H -3.795 0.754 0.564", "H -1.321 -0.508 -2.021"], "intermediate 2": ["O 1.989 0.025 0.368", "Al 0.537 -0.847 -0.210", "O -1.052 -1.547 -0.640", "O 0.031 0.760 -1.169", "As -0.877 0.438 2.097", "Br 1.014 -2.800 1.405", "O -2.635 0.457 -1.320", "O 1.499 2.615 0.129", "O 1.442 -1.615 -1.754", "H 2.470 -0.412 1.083", "H -1.292 -2.350 -0.161", "H -0.946 0.877 -1.306", "H 0.406 1.600 -0.797", "H -1.977 -0.278 2.862", "H -0.105 0.867 3.334", "H -2.988 0.349 -2.216", "H 1.051 2.963 0.915", "H -2.246 -0.429 -1.076", "H -1.640 1.746 1.953", "H 1.831 1.712 0.394", "H 1.080 -2.422 -2.157", "H 2.410 -1.709 -1.732"], "saddle 4": ["O 1.650 -0.763 0.034", "Al -0.020 -1.324 0.066", "O -0.488 -2.357 -1.304", "O -0.942 0.108 -0.720", "As -0.704 0.116 2.365", "Br -0.045 -3.171 1.698", "O 2.136 1.783 0.726", "O -0.201 2.571 -0.357", "O -1.571 -0.811 -3.159", "H 2.314 -1.350 0.421", "H -0.428 -3.314 -1.190", "H -1.204 -0.016 -1.674", "H -0.693 1.078 -0.561", "H -1.923 -0.326 3.142", "H 0.290 0.026 3.500", "H 2.923 2.080 0.244", "H 0.684 2.402 0.067", "H 2.016 0.826 0.473", "H -0.955 1.608 2.431", "H -0.734 3.005 0.328", "H -1.166 -1.576 -2.667", "H -0.940 -0.595 -3.863"], "intermediate 3": ["O 0.409 1.954 -0.201", "Al -0.946 1.059 0.508", "O -0.477 -0.306 1.699", "O -0.876 -0.214 -0.961", "As -3.319 1.628 0.157", "Br -0.859 2.629 2.666", "O 0.917 -2.357 1.080", "O 2.655 0.882 -1.178", "O 1.406 -1.447 -1.431", "H 1.826 1.325 -0.835", "H -0.267 -0.044 2.611", "H -0.039 -0.724 -1.190", "H -1.627 -0.823 -1.045", "H -3.715 0.377 -0.630", "H -3.798 1.043 1.482", "H 1.994 -0.639 -1.438", "H 0.063 -1.148 1.452", "H 0.388 -3.170 1.059", "H 2.873 1.344 -2.001", "H 0.671 2.726 0.321", "H 1.170 -2.179 0.141", "H 1.551 -1.917 -2.266"], "saddle 5": ["O 0.332 1.894 0.181", "Al -1.121 0.776 -0.173", "O -1.191 -0.570 0.963", "O -0.236 -0.088 -1.592", "As -2.969 1.843 -1.362", "Br -2.012 2.417 2.195", "O 1.239 -1.599 1.381", "O 2.516 0.725 0.801", "O 1.505 -1.948 -1.275", "H 0.100 2.469 0.941", "H -1.592 -0.317 1.809", "H 0.448 -0.847 -1.487", "H -0.743 -0.244 -2.405", "H -3.020 0.818 -2.499", "H -4.048 1.124 -0.559", "H 3.091 0.563 0.037", "H 0.294 -1.275 1.326", "H 1.296 -2.198 2.141", "H 2.182 -0.166 1.076", "H 1.242 1.450 0.394", "H 1.192 -2.805 -1.605", "H 1.496 -2.021 -0.288"]}, "run_times": ["search by a learned potential (OrbMol-v2) plus a model of solvation, 7 runs (11 to 22 atoms): 92 to 1,890 s each on 16 vCPUs (AMD EPYC, Intel Xeon).", "convergence of saddles, with the descents to their ends, by B3LYP-D4 in C-PCM water, in PySCF, 10 runs (22 atoms): 149 to 1,424 s each on 8 vCPUs (AMD EPYC).", "relaxation of the lowest candidates by B3LYP-D4 in C-PCM water, in PySCF, 8 runs (22 atoms): 153 to 627 s each on 8 vCPUs (AMD EPYC, Intel Xeon).", "vibrations by B3LYP-D4 in C-PCM water, in PySCF, 11 runs (22 atoms): 451 to 1,133 s each on 16 vCPUs (AMD EPYC, Intel Xeon).", "def2-TZVPD single points in PySCF, in four functionals in SMD water, and in ωB97M-V also in C-PCM and a vacuum, 22 runs (2 to 22 atoms): 16 to 810 s each on 4 vCPUs (AMD EPYC, Intel Xeon).", "relaxation of the lowest candidates by B3LYP-D4 in C-PCM water, in PySCF, 5 runs (2 to 11 atoms): 16 to 160 s each on 4 vCPUs (AMD EPYC).", "vibrations by B3LYP-D4 in C-PCM water, in PySCF, 5 runs (2 to 11 atoms): 7 to 268 s each on 4 vCPUs (AMD EPYC, Intel Xeon).", "search by a learned potential (OrbMol-v2) plus a model of solvation, 3 runs (2 to 9 atoms): 15 to 210 s each on 4 vCPUs (AMD EPYC, Intel Xeon)."]}